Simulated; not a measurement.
{"formula": "RbSrBiCl6", "space_group": "P-31c", "property": "refractive index and optical absorption", "method": {"name": "r²SCAN with spin–orbit coupling, by independent particles, with the shift that would give HSE06's gap without the coupling, and without excitons, local fields or phonons", "program": "dft", "known_error": "In our tests it missed 15 measured gaps of compounds of Tl, Pb or Bi by 0.4 eV on average, mostly too low, and eight refractive indices were 4% too high."}, "notes": ["Each transition is smeared by 0.1 eV, which limits how well an onset is placed.", "The remaining notes are on the crystal's structure and ground state.", "Without spin–orbit coupling, the gap in r²SCAN+rVV10 of a compound of Pb, Bi or Po can be far wider than the real one, as it is in PbTe and Bi₂Te₃.", "With spin–orbit coupling a gap in r²SCAN+rVV10 is usually too narrow, so it needn't be nearer the real one than the gap without."], "values": {"refractive_index_at_long_wavelengths": 1.77, "electronic_permittivity": 3.15, "refractive_index_at_589_nm": 1.83, "refractive_index_at_589_nm_by_polarisation": {"across c": 1.84, "along c": 1.81}, "birefringence_at_long_wavelengths": 0.024, "birefringence_at_589_nm": 0.026, "abbe_number": 17, "onset_of_direct_absorption_at_1_per_μm_eV": 4.07, "onset_above_band_gap_eV": 0.01, "onset_of_direct_absorption_at_10_per_μm_eV": 4.07, "direct_absorption_at_589_nm_per_μm": 0, "efficiency_of_an_ideal_solar_cell_0.5_μm_thick_by_direct_absorption_percent": 0.0}, "structure": {"cell": {"a": 7.381, "c": 13.163}, "sites": [["Rb", "2b", 0, 0, 0], ["Sr", "2c", "1/3", "2/3", 0.25], ["Bi", "2d", "2/3", "1/3", 0.25], ["Cl", "12i", 0.0171, 0.3795, 0.632]], "relaxed_in": "r²SCAN+rVV10", "starting_structure": "a calculated one from the Alexandria database"}, "ground_state": {"method": "r²SCAN+rVV10", "program": "dft", "energy_above_hull_meV_per_atom": 54, "magnetic_order": "none"}, "notes_on_the_results": {"notes": ["Every transition is moved up by 0.53 eV, which without the coupling would make the least direct gap 5.36 eV, as in HSE06. The coupling narrows r²SCAN's least direct gap by 1.30 eV, to 3.53 eV, which the shift makes 4.07 eV. It narrows r²SCAN's band gap by 1.25 eV, and the same change turns the 5.30 eV in HSE06 into 4.05 eV.", "Up to 11 eV, the mean ε₂, smoothed by 0.1 eV, has peaks of 3.7 at 5.5 eV, 4.3 at 6.0 eV, 4.9 at 7.4 eV and 2.7 at 8.7 eV.", "Without the coupling, by the same functional and shift, absorption would reach 1 per μm at 5.36 eV, which is 0.06 eV above its band gap of 5.30 eV; the index at 589 nm would be 1.79; the Abbe number would be 24.7; a film's efficiency would be 0.0%."]}, "run_times": {"this_property": ["r²SCAN single point, 2 runs (18 atoms): 28 s (18 k-points) and 41 s (75 k-points) on 4 vCPUs (Intel Xeon).", "r²SCAN single point with band energies, 2 runs (18 atoms, 18 k-points): 15 s (bands at 30 k-points) and 18 s (bands at 25 k-points) on 16 vCPUs (Intel Xeon).", "HSE06 single point with band energies (18 atoms, 12 k-points, bands at 4 k-points): 57 s on 16 vCPUs (Intel Xeon).", "r²SCAN+SOC single point with band energies (18 atoms, 18 k-points, with a search for the band edges over many further k-points): 34 s on 16 vCPUs (Intel Xeon).", "r²SCAN+SOC single point with independent-particle optics (18 atoms, 48 k-points, 1,296-point k-mesh for the optics, 384 bands): 11 min on 16 vCPUs (Intel Xeon).", "r²SCAN single point with independent-particle optics (18 atoms, 48 k-points, 1,296-point k-mesh for the optics, 192 bands): 85 s on 16 vCPUs (Intel Xeon).", "r²SCAN single point with independent-particle optics (18 atoms, 48 k-points, 192 bands, k·p interpolation between the k-points): 2.3 min on 4 vCPUs (Intel Xeon).", "Together these used 4.2 vCPU-hours."]}}